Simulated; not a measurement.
{"formula": "MnFeAl", "space_group": "I4mm", "property": "optical response and colour of a metal", "method": {"name": "r²SCAN", "program": "dft", "known_error": "In our tests on 21 metals, its reflectance near 633 nm missed the measured one by 4 percentage points in the median, but by 19 to 28 in copper, TiN and AuAl₂, and in an earlier test by 38 in VN."}, "notes": ["The spectrum is that of independent particles, without local fields or spin–orbit coupling. The free electrons' damping isn't calculated, but taken as 0.1 eV. The transitions between bands are smeared by 0.1 eV, and their lifetimes, which would smooth peaks and dips, are left out.", "A reflectance is a flat surface's at normal incidence, and the colour is that of its mirror reflection in daylight. They and ε are means over polarisations. The film is free-standing and has that mean ε, and the sunlight is AM1.5G. The sphere is far smaller than the wavelength, and a value for a range is a mean over photon energy.", "These are the figures of the magnetic order that is given, and can change much with that order. The plasma energy and colour can be far off if the moments are false.", "The lowest plasmon is taken as the first energy at which ε₁ rises through zero with an ε₂ under 2, or under 5 if that zero is sharp. The strongest peak of energy loss can lie far higher. Over 8 eV ε₁ often grazes zero, so the plasmon can be many eV wide, and another zero could have counted. Its energy hasn't been tested against measurement.", "The remaining notes are on the crystal's structure and ground state.", "r²SCAN puts the magnetic metals Cr, Fe and Co too low in energy beside many of their compounds, so one that has been made can seem unstable, most of all where that element is among its competing phases.", "r²SCAN can give a metal moments that are too large, or that the real one lacks, and can choose the wrong order.", "r²SCAN's large moments on Mn made several metals' volumes over 5% too large in our tests."], "caution": "The crystal's structure or ground state is in some doubt; see the notes after the results.", "values": {"unscreened_plasma_energy_of_free_electrons_eV": 5.8, "least_unscreened_plasma_energy_over_polarisations_eV": 5.75, "polarisation_of_plasmon_and_onset": "none, as they are those of the mean ε", "lowest_plasmon_eV": 17.11, "interband_onset_eV": null, "reflectance_percent": {"450 nm": 46, "550 nm": 49, "633 nm": 53, "650 nm": 53}, "permittivity_at_633_nm": {"ε1": -2.1, "ε2": 17}, "interband_ε2": {"0.5 eV": 26, "0.75 eV": 28, "1 eV": 22, "1.25 eV": 16, "1.5 eV": 15, "2 eV": 16, "3 eV": 11, "5 eV": 6.8}, "plasmonic_quality_−ε1/ε2_at_633_nm": 0.13, "colour_CIELAB": {"L*": 76, "a*": 1, "b*": 4, "C*": 4}, "sunlight_absorbed_by_an_opaque_piece_percent": 41, "daylight_through_a_10_nm_film_percent": 30, "width_of_hyperbolic_range_eV": 0.0, "absorption_of_a_small_sphere_in_water_um2_per_um3": {"400 to 700 nm": 19, "700 to 1350 nm": 7.3}, "mean_interband_ε2_from_800_to_2500_nm": 21}, "structure": {"cell": {"a": 3.054, "c": 8.542}, "sites": [["Mn", "2a", 0, 0, 0], ["Fe", "2a", 0, 0, 0.337], ["Al", "2a", 0, 0, 0.6789]], "relaxed_in": "r²SCAN", "starting_structure": "a calculated one from the Alexandria database"}, "ground_state": {"method": "r²SCAN", "program": "dft", "energy_above_hull_meV_per_atom": 96, "magnetic_order": "ferromagnetic"}, "notes_on_the_results": {"notes": ["The free electrons' plasma energy is 5.80 eV (5.8 across c and 5.7 along c). The mean ε₁ first rises through zero at 2.98 eV, but with an ε₂ of 11 that is too damped to count as a plasmon. The lowest zero that is sharp, or has little loss, is the plasmon at 17.11 eV.", "Up to 8 eV, the mean ε₂ of the transitions between bands has local peaks of 28 at 0.7 eV, 7.5 at 6.4 eV and 8.8 at 7.8 eV. It is already over 1 at 0.3 eV, the lowest energy that is looked at, so no onset is given. A clear window, in which it stays under 1 just above the plasmon, is looked for only where the plasmon lies under 5 eV.", "The absorption of a small sphere of it in water has no strong, clear peak between 0.5 and 5 eV, but rises to 70 μm² per μm³ by 5 eV. The sphere's plasmon needs ε₁ near −3.5 and a small ε₂.", "From 2.18 eV to 2.93 eV, ε₁ is negative for one polarisation and positive for another, and that is the widest of several such stretches. But to count as hyperbolic it has to be larger in size than ε₂ in both, and no such range is 0.05 eV wide. Within that stretch it comes nearest at 2.32 eV, where ε is −2.2 + 14i across c and 2.1 + 14i along c.", "The remaining notes are on the crystal's structure and ground state.", "The crystal's relaxation moved far from the starting structure.", "Another structure of this formula, one from Alexandria in space group P4/nmm, lies 52 meV per atom below the crystal."]}, "run_times": {"this_property": ["r²SCAN single point with independent-particle optics (3 atoms, 6,400 k-points, 24 empty bands, spin-polarised): 14 min on 4 vCPUs (AMD EPYC)."]}}